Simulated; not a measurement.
{"formula": "Ti2Rh3Pt3", "space_group": "Pmmm", "property": "Bader charges", "method": {"name": "r²SCAN, with Bader's analysis of the density", "program": "our DFT code", "known_error": "In our tests on over 100 crystals, our DFT code's and VASP's mean charges of an element differed by 0.01 e in the median, and by about 0.3 e at most, in perchlorates, where our DFT code's match a calculation with all the electrons."}, "notes": ["Sites are numbered by element in the order of the structure's list, and are given only where an element's atoms differ by 0.05 e or more.", "A Bader charge is not an oxidation state: in a salt it's usually smaller, and in an alloy it also counts how the atoms share the space.", "Our own script averages the atoms' charges, and gives any maximum of the density on a bond between two like atoms of a non-metal or metalloid to those atoms.", "Electrons between the atoms, as in an electride, count as an atom's unless the density has a maximum there.", "The values leave out spin–orbit coupling."], "values": {"mean_charges_e": {"Ti": 1.63, "Rh": -0.35, "Pt": -0.74}, "charges_of_unlike_sites_e": {"Rh1": -0.4, "Rh2": -0.26, "Rh3": -0.39, "Pt1": -0.69, "Pt2": -0.77}, "mean_basin_volumes_Å3": {"Ti": 8.8, "Rh": 15.2, "Pt": 17.4}}, "structure": {"cell": {"a": 3.866, "b": 3.896, "c": 7.664}, "sites": [["Ti", "2q", 0, 0, 0.2446], ["Rh", "1b", 0.5, 0, 0], ["Rh", "1d", 0.5, 0, 0.5], ["Rh", "1e", 0, 0.5, 0], ["Pt", "1g", 0, 0.5, 0.5], ["Pt", "2t", 0.5, 0.5, 0.2481]], "relaxed_in": "r²SCAN", "starting_structure": "a calculated one from the Alexandria database"}, "ground_state": {"method": "r²SCAN", "program": "our DFT code", "energy_above_hull_meV_per_atom": 0, "magnetic_order": "none"}, "run_times": {"this_property": ["Our DFT code, r²SCAN single point with Bader charges (8 atoms, 800 k-points): 26 s on 4 vCPUs (AMD EPYC)."]}}